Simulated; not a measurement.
{"formula": "Bi4Ti3O12", "space_group": "C2/m", "property": "refractive index and optical absorption", "method": {"name": "r²SCAN with spin–orbit coupling, by independent particles, with the shift that would give HSE06's gap without the coupling, and without excitons, local fields or phonons", "program": "dft", "known_error": "In our tests it missed 15 measured gaps of compounds of Tl, Pb or Bi by 0.4 eV on average, mostly too low, and eight refractive indices were 4% too high."}, "notes": ["Each transition is smeared by 0.1 eV, which limits how well an onset is placed.", "The onsets share the error of HSE06's gap. In our tests on 25 oxides of early transition metals to which it gave 2 to 4 eV, HSE06 missed the measured gap, mostly an edge of absorption, by 0.4 eV on average, and was usually too wide.", "The remaining notes are on the crystal's structure and ground state.", "With spin–orbit coupling a gap in r²SCAN is usually too narrow, so it needn't be nearer the real one than the gap without."], "values": {"refractive_index_at_long_wavelengths": 2.43, "electronic_permittivity": 5.9, "refractive_index_at_589_nm": 2.53, "refractive_index_at_589_nm_by_polarisation": {"at 46° from c": 2.44, "along b": 2.57, "at 39° from a": 2.58}, "birefringence_at_long_wavelengths": 0.125, "birefringence_at_589_nm": 0.148, "abbe_number": 19, "onset_of_direct_absorption_at_1_per_μm_eV": 4.0, "onset_above_band_gap_eV": 1.05, "onset_of_direct_absorption_at_10_per_μm_eV": 4.37, "direct_absorption_at_589_nm_per_μm": 0, "efficiency_of_an_ideal_solar_cell_0.5_μm_thick_by_direct_absorption_percent": 0.1}, "measured": ["Measured on Bi4Ti3O12 (phase not stated): refractive index 2.6725 (at 589 nm).", "Measured on Bi4Ti3O12 (phase not stated): refractive index 2.59 (single crystal)."], "structure": {"cell": {"a": 5.486, "b": 5.403, "c": 16.711, "beta": 96.93}, "sites": [["Bi", "4i", 0.2517, 0, 0.5765], ["Bi", "4i", 0.3687, 0, 0.8666], ["Ti", "2a", 0, 0, 0], ["Ti", "4i", 0.116, 0, 0.257], ["O", "4e", 0.25, 0.25, 0], ["O", "4h", 0, 0.25, 0.5], ["O", "4i", 0.0231, 0, 0.1193], ["O", "4i", 0.1422, 0, 0.3635], ["O", "8j", 0.1713, 0.2401, 0.7665]], "relaxed_in": "r²SCAN", "starting_structure": "a calculated one from the Alexandria database"}, "ground_state": {"method": "r²SCAN", "program": "dft", "energy_above_hull_meV_per_atom": 30, "magnetic_order": "none"}, "notes_on_the_results": {"notes": ["Every transition is moved up by 1.08 eV, which without the coupling would make the least direct gap 4.03 eV, as in HSE06. The coupling narrows r²SCAN's least direct gap by 0.32 eV, to 2.63 eV, which the shift makes 3.71 eV. It narrows r²SCAN's band gap by 0.32 eV, and the same change turns the 3.28 eV in HSE06 into 2.96 eV.", "Some polarisation reaches 1 per μm at 3.93 eV, and at 4.09 eV all of them do, a spread of 0.16 eV. The first polarisation lies along b and the last at 21° from c, 90° apart.", "Up to 11 eV, the mean ε₂, smoothed by 0.1 eV, has peaks of 11 at 5.8 eV and 7.6 at 8.6 eV.", "Sunlight (AM1.5G) offers 2.1 mA/cm² above the band gap of 2.96 eV, of which a film 500 nm thick on a mirror, with no reflection at its front, absorbs 0.0 by direct transitions. With only the radiative loss of a perfect absorber with that gap, a film's efficiency would be 0.1%. With so indirect a gap a real film also absorbs with a phonon's help, as silicon does, and could be far more efficient.", "Without the coupling, by the same functional and shift, absorption would reach 1 per μm at 4.06 eV, which is 0.78 eV above its band gap of 3.28 eV; the spread between polarisations would be 0.48 eV; the index at 589 nm would be 2.47; the Abbe number would be 22.2; a film's efficiency would be 0.0%.", "HSE06's own gap with the coupling is 2.83 eV, where this spectrum takes 2.96.", "The remaining notes are on the crystal's structure and ground state.", "The crystal lies 30 meV per atom above another structure of this formula, one from the Materials Project in space group Pc.", "Without spin–orbit coupling, a wide gap in r²SCAN of an oxide of Bi is typically within about 10% of the measured edge of absorption."]}, "run_times": {"this_property": ["r²SCAN single point (19 atoms, 48 k-points): 10 s on 4 vCPUs (AMD EPYC).", "HSE06 single point with band energies (19 atoms, 50 k-points, bands at 6 k-points): 36 s on 16 vCPUs (AMD EPYC).", "r²SCAN+SOC single point with band energies (19 atoms, 48 k-points, with a search for the band edges over many further k-points): 23 s on 16 vCPUs (AMD EPYC).", "r²SCAN+SOC single point with independent-particle optics (19 atoms, 50 k-points, 1,350-point k-mesh for the optics, 308 bands): 10 min on 16 vCPUs (AMD EPYC).", "r²SCAN single point with independent-particle optics (19 atoms, 50 k-points, 1,350-point k-mesh for the optics, 154 bands): 80 s on 16 vCPUs (AMD EPYC).", "r²SCAN single point with independent-particle optics (19 atoms, 72 k-points, 36-point k-mesh for the optics, 154 bands, k·p interpolation between the k-points): 84 s on 4 vCPUs (AMD EPYC).", "Together these used 3.5 vCPU-hours."]}}